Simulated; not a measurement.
{"formula": "Ca2Zr7O16", "space_group": "R-3", "property": "refractive index and optical absorption", "method": {"name": "r²SCAN by independent particles, moved to HSE06's gap, without excitons, local fields, phonons or spin–orbit coupling", "program": "dft", "known_error": "In our tests on 54 crystals with direct gaps over 1.2 eV, it missed the refractive index measured below the gap by 3% on average, while Abbe numbers were about a quarter too high, and absorption near the edge was often only half the measured."}, "notes": ["Coordinates of k are in the reciprocal axes of the conventional cell.", "The remaining notes are on the crystal's structure and ground state.", "The gap in r²SCAN is typically 20 to 30% too narrow, by our tests."], "values": {"refractive_index_at_long_wavelengths": 2.04, "electronic_permittivity": 4.17, "refractive_index_at_589_nm": 2.08, "refractive_index_at_589_nm_by_polarisation": {"across c": 2.06, "along c": 2.11}, "birefringence_at_long_wavelengths": 0.037, "birefringence_at_589_nm": 0.041, "abbe_number": 41, "onset_of_direct_absorption_at_1_per_μm_eV": 5.8, "onset_above_band_gap_eV": 0.31, "onset_of_direct_absorption_at_10_per_μm_eV": 6.14, "direct_absorption_at_589_nm_per_μm": 0, "efficiency_of_an_ideal_solar_cell_0.5_μm_thick_by_direct_absorption_percent": 0.0}, "structure": {"cell": {"a": 6.368, "c": 26.512}, "sites": [["Ca", "6c", 0, 0, 0.3332], ["Zr", "3a", 0, 0, 0], ["Zr", "18f", 0.001, 0.3734, 0.8862], ["O", "6c", 0, 0, 0.2387], ["O", "6c", 0, 0, 0.425], ["O", "18f", 0.0084, 0.2901, 0.9599], ["O", "18f", 0.0141, 0.2906, 0.1361]], "relaxed_in": "r²SCAN", "starting_structure": "a guess, made by putting other elements into another crystal's structure, and relaxing or resizing it with learned potentials"}, "ground_state": {"method": "r²SCAN", "program": "dft", "energy_above_hull_meV_per_atom": 0, "magnetic_order": "none"}, "notes_on_the_results": {"notes": ["Every transition is moved up by 1.06 eV, which makes the least direct gap 5.62 eV, as in HSE06. The band gap in HSE06 is 5.49 eV, and without phonons nothing is absorbed between the two.", "The transition across r²SCAN's least direct gap, at the zone-boundary point k = (0, 0, 1.5), is weak: its Kane energy 2|p|²/m is 0.02 eV, as a mean over polarisations (0.00 across c and 0.05 along c). The first transition at that point whose mean Kane energy is 1 eV or more lies 0.79 eV higher.", "Some polarisation reaches 1 per μm at 5.72 eV, and at 5.90 eV all of them do, a spread of 0.18 eV. By axis, it is first reached at 5.90 eV across c and 5.72 eV along c.", "Up to 13 eV, the mean ε₂, smoothed, has a peak of 7.8 at 10.3 eV.", "The onsets share the error of HSE06's gap. In our tests on crystals other than halides to which it gave 4 to 6 eV, HSE06 missed 14 measured band gaps by 0.4 eV on average, nearly always too narrow, and 28 edges of absorption by as much, either way."]}, "run_times": {"this_property": ["HSE06 single point with band energies (25 atoms, 25 k-points, bands at 2 k-points): 77 s on 16 vCPUs (AMD EPYC).", "r²SCAN single point with independent-particle optics, 2 runs (25 atoms, 81 k-points): 25 s (1 k-point for the optics, 90 empty bands) and 4.8 min (115 empty bands) on 4 vCPUs (AMD EPYC).", "Together these used 41 vCPU-minutes."]}}